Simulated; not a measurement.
{"formula": "NiSbF", "space_group": "Pmmn", "property": "surface energy and work function", "of": {"face": "(0 2 1)", "termination": "NiSb, with 2 F at 0.60 Å beneath it as cut"}, "method": {"name": "r²SCAN on a slab", "program": "dft", "known_error": "In our r²SCAN tests on four faces of Fe and Ni, work functions were 0.25 to 1.0 eV too low, and Fe's mean surface energy matched measurement; other magnets' are untested."}, "notes": ["The slab was started in the crystal's magnetic order, and no other was tried at the face.", "The surface stress is rough: in our test on one face of a metal, it went from 0.8 to 1.9 N/m with the mesh and the thickness.", "The cut breaks 22.6 Ni–Sb (2.62 to 2.67 Å) bonds per nm², for the two new faces together.", "The slab is bare and stoichiometric. A learned potential (PET-OMat) chose its cut and starting positions, from which r²SCAN relaxed it, with its middle held. A reconstruction may have been missed, and no other thickness was tried.", "The values leave out spin–orbit coupling.", "The remaining notes are on the crystal's structure and ground state.", "Without a U, r²SCAN can turn an insulating oxide or halide with moments into a metal."], "caution": "Some of these results are doubtful; see the notes after them.", "values": {"surface_energy_J_per_m2": 0.31, "work_function_eV": 5.17, "tensile_surface_stress_averaged_over_directions_N_per_m": -2.0, "outer_atoms_move_out_from_slab_middle_A": {"Ni": -1.74, "Sb": -0.01}}, "structure": {"origin_choice": 2, "cell": {"a": 3.136, "b": 4.179, "c": 6.724}, "sites": [["Ni", "2a", 0.25, 0.25, 0.2108], ["Sb", "2a", 0.25, 0.25, 0.8141], ["F", "2a", 0.25, 0.25, 0.4994]], "relaxed_in": "r²SCAN", "starting_structure": "a calculated one from the Open Quantum Materials Database", "slab": {"atoms": 36, "thickness_A": 12.0, "surface_cell": {"a": 3.14, "b": 14.08, "gamma": 90.0}}}, "ground_state": {"method": "r²SCAN", "program": "dft", "energy_above_hull_meV_per_atom": 410, "magnetic_order": "ferromagnetic", "kind_of_order_is_decided_in_this_method": false}, "notes_on_the_results": {"notes": ["Relaxing forms new Ni–F bonds of 1.99 Å.", "It moves Ni atoms by up to 1.8 Å, so the values are of a face that has rearranged, and may no longer end as it was cut.", "The atoms of so soft a crystal can stay where the learned potential left them, with forces under the limit, so the outer atoms' moves are unsure.", "The remaining notes are on the crystal's structure and ground state.", "The crystal's relaxation began in space group Pmn2_1 with 6 atoms in the primitive cell, and ended within 0.03 Å of the higher symmetry of space group Pmmn.", "The magnetic order is undecided, since the lowest states are too close to rank with confidence. DFT often gives a metal weak moments that the real one lacks, so this one's may not be real."]}, "run_times": {"this_property": ["The learned potential PET-OMat, first guess at the structure, which DFT may not use (6 atoms): 7 s on 4 vCPUs (Intel Xeon).", "The learned potential PET-OMat, screening and relaxations of candidate slabs, 3 runs (at most 96 atoms): from 97 s (1 face) to 3.0 min (14 faces) on 16 vCPUs, summing to 7.2 min.", "r²SCAN relaxation in a fixed cell, 5 runs (spin-polarised, cell with vacuum): from 64 s (24 atoms, 54 k-points, 6 steps) to 8.1 min (48 atoms, 25 k-points, 10 steps) on 16 vCPUs, summing to 20 min.", "r²SCAN single point, 10 runs (spin-polarised): from 30 s (6 atoms, 2,457 k-points) to 4.5 min (36 atoms, 90 k-points, cell with vacuum) on 16 vCPUs (Intel Xeon), summing to 19 min.", "Together these used 12 vCPU-hours.", "These runs were for 5 cuts of its faces together."]}}